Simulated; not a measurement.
{"material": "amorphous Zr₅₆Mg₄₄ oxide", "family": "amorphous high-κ oxides", "design": {"base": "Zr", "second": "Mg", "second_percent": 44, "third": null, "third_percent": 0, "fourth": null, "fourth_percent": 0, "nitrogen": 0}, "nominal_atomic_percent": {"Mg": 17.19, "O": 60.94, "Zr": 21.88}, "method": "The learned potential PET-MAD-S 1.6 cooled 6 melts of about 100 atoms (starting temperature 3500 to 3900 K) at 77 to 740 K/ps, with its pressure corrected to DFT's, to 45% of their starting temperature, and then to 300 K in a few ps. r²SCAN+rVV10 then relaxed each glass's atoms and volume at 0 K. Springs kept the hot anions from pairing. So fast a quench leaves more disorder than a real glass has, and the composition may really crystallise or unmix. VASP then calculated the cells in r²SCAN+rVV10 at one k-point, without spin. A cell counts as relaxed if no force is over 0.15 eV/Å. A learned potential proposes how the ions follow a strain or a field, and directions in which it slides are pinned. That can leave one cell's modulus a fifth too high. The moduli are Voigt's averages, an upper bound. Neighbours are counted within 1.32 times the cation's usual distance to its three nearest anions, and their means are over the cations. The mean bond length averages each kind of bond's median. The formation energy is from the elements' crystals and molecules, whose runs had their own cutoff and k-meshes, with no correction. The electrons' responses are plain r²SCAN's. The spectrum is of independent electrons on a finer mesh, with the empty bands raised by HSE06's shift. Tauc's line is fitted where α is 30,000 to 200,000 per cm, and no gap is given where it ends well below the cells' lowest transitions. The index is at 633 nm, from ε∞ in a finite field, with that spectrum's dispersion.", "check_against_measurements": {"summary": "Against measurements on dense films and bulk glasses of oxides and oxynitrides, this method's mean error, and its root-mean-square error in a change, were: density 1% low and 5% (45 cases); Young's modulus 18% low and 21% (29 cases); index 1% high and 3% (34 cases); dielectric constant κ 3% low and 37% (76 cases); Tauc gap 13% low and 23% (31 cases, and 1 with no value). Over amorphous materials of all sorts, they were 1% high and 2% for 50 bond lengths, and 1% high and 13% for 53 coordination numbers. No formation energy or thermal conductivity was compared.", "properties": {"density": {"bar": "met", "least_change_taken_as_resolved": "12%"}, "Young's modulus": {"bar": "missed, with an error in a change of 21% (23% among films), against a bar of 11% and 64% for predicting no change", "least_change_taken_as_resolved": "26%"}, "refractive index": {"bar": "missed, with an error in a change of 4.1% among films, against a bar of 3.5% and 19% for predicting no change", "least_change_taken_as_resolved": "7%"}, "dielectric constant κ": {"bar": "missed, with an error in a change of 37% (45% among films), against a bar of 15% and 90% for predicting no change", "least_change_taken_as_resolved": "57%"}, "Tauc gap": {"bar": "missed, with an error in a change of 23%, against a bar of 9% and 39% for predicting no change", "least_change_taken_as_resolved": "26%"}, "mean bond length": {"bar": "missed, with an error in a change of 2.7% among films, against a bar of 2% and 22% for predicting no change", "least_change_taken_as_resolved": "4%"}, "mean coordination number": {"bar": "missed, with an error in a change of 13% (15% among films), against a bar of 10% and 69% for predicting no change", "least_change_taken_as_resolved": "17%"}}}, "known_limit": "In the comparison with measurements, five of nine films with much La or Zr had a calculated κ of 1.6 to 1.8 times the measured one, though two of LaLuO₃ had a third too little. So a rise in κ that comes from adding either may not be real.", "density_g_per_cm3": {"mean": 4.551, "standard_error": 0.049, "cells": 6}, "youngs_modulus_gpa": {"mean": 129.518, "standard_error": 4.675, "cells": 6}, "refractive_index": {"mean": 2.0, "standard_error": 0.005, "cells": 4}, "static_dielectric_constant": {"mean": 17.884, "standard_error": 0.338, "cells": 4}, "tauc_gap_ev": {"mean": 5.368, "standard_error": 0.048, "cells": 4}, "mean_coordination": {"mean": 5.626, "standard_error": 0.05, "cells": 6}, "mean_bond_length_angstrom": {"mean": 2.085, "standard_error": 0.003, "cells": 6}, "formation_energy_ev_per_atom": {"mean": -3.388, "standard_error": 0.009, "cells": 6}, "reuss_lower_bound_on_youngs_modulus_gpa": 111.733, "neighbours": {"Mg": {"O": {"number": 4.99, "median_distance_angstrom": 2.034}}, "O": {"Mg": {"number": 1.401, "median_distance_angstrom": 2.034}, "Zr": {"number": 2.202, "median_distance_angstrom": 2.118}}, "Zr": {"O": {"number": 6.121, "median_distance_angstrom": 2.118}}}, "spectrum": {"note": "Near and below the gap it includes the defect states that so fast a quench leaves.", "photon_energy_ev": [4.4, 4.9, 5.4, 5.9, 6.4, 6.9, 7.4, 7.9, 8.4], "epsilon_2": [0.0, 0.0, 0.04, 0.469, 1.677, 3.211, 4.436, 5.065, 5.043]}, "notes_on_the_results": {"remarks": ["3 of the 6 melts showed Bragg peaks at first, and ended amorphous only when cooled again, faster.", "HSE06's highest filled and lowest empty levels at Γ, which may be a defect's, lie 5.34, 5.18, 5.07, 5.45 eV apart in the cells. It puts the six levels on each side of the gap 1.14 eV further apart, on average, than r²SCAN does.", "Tauc's line is fitted to the cells' mean r²SCAN spectrum of independent electrons, raised by that much, where α is 30,000 to 200,000 cm⁻¹. α first reaches 10,000 cm⁻¹ at 5.55 eV and 100,000 cm⁻¹ at 6.10 eV.", "The cells' own indices are 1.993, 2.014, 1.996, 1.995, and those cells' mean density is 4.592 g/cm³."]}, "run_times": ["melt and quench on the learned potential PET-MAD-S 1.6 (with VASP's single points, to correct its pressure), 6 runs (100 to 102 atoms): 5,634 to 13,829 s each on 4 vCPUs (AMD EPYC).", "r²SCAN+rVV10 relaxation in VASP, 6 runs (100 to 102 atoms): 382 to 948 s each on 16 vCPUs (AMD EPYC, Intel Xeon).", "r²SCAN response to a field in VASP, 4 runs (100 to 102 atoms): 1,739 to 2,949 s each on 16 vCPUs (AMD EPYC).", "r²SCAN+rVV10 force constants in VASP, 4 runs (100 to 102 atoms): 580 to 660 s each on 16 vCPUs (AMD EPYC).", "r²SCAN+rVV10 elastic constants in VASP, 6 runs (100 to 102 atoms): 754 to 1,107 s each on 16 vCPUs (AMD EPYC, Intel Xeon).", "HSE06 levels in VASP, 4 runs (100 to 102 atoms): 189 to 329 s each on 16 vCPUs (AMD EPYC).", "r²SCAN optical spectrum in VASP, 4 runs (100 to 102 atoms): 720 to 873 s each on 16 vCPUs (AMD EPYC)."]}